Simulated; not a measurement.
{"formula": "Ni12Sn3Te", "space_group": "P4/mmm", "property": "orbital make-up of the electronic states", "method": {"name": "r²SCAN, with Löwdin's projections of the states", "program": "our DFT code", "known_error": "In our tests on 61 crystals, our DFT code and VASP agreed within 0.05 eV on a centre and 1 point on a share nine times in ten, but another choice of orbitals often changes a share by 10 to 60% of itself, and typically moves a centre by 0.1 eV, or by 0.3 for an early metal's d and 0.7 for a metal's p."}, "notes": ["Our DFT code projects the states on free atoms' orbitals, made orthogonal by Löwdin's method, and our own script averages over energy, so counts and shares are approximate.", "A shell's centre is the mean energy of the middle 80% of its filled states, over all its element's atoms, and its marks are the means around their 10% and 90% points. Its count includes its share of the bonds, so a formally empty shell has one too.", "Energies are from the Fermi level, and states are counted down to −12 eV, or −17 for Sn 5s, Sn 5p, Te 5s and Te 5p. A shell may have gaps between its marks, so its centre is a mean and needn't be a level. Weight in a distant band can pull a mark far out, and the centre too.", "Densities of states are of both spins, and are converged to about 5%, except beside narrow peaks and in dips. Those at the Fermi level are averaged over about 0.1 eV, so beside a steep edge they take in its tail.", "The rest of the states lies in shells that aren't named, such as most elements' outer s, or in no orbital, as between the atoms. Most metals' empty p shells aren't projected on, so their neighbours' counts and shares take in part of that weight.", "These states are calculated without spin–orbit coupling, which would split Sn 5p and Te 5p."], "structure": {"cell": {"a": 3.696, "c": 14.752}, "sites": [["Ni", "1a", 0, 0, 0], ["Ni", "1b", 0, 0, 0.5], ["Ni", "2g", 0, 0, 0.2515], ["Ni", "4i", 0, 0.5, 0.1249], ["Ni", "4i", 0, 0.5, 0.3752], ["Sn", "1c", 0.5, 0.5, 0], ["Sn", "2h", 0.5, 0.5, 0.2482], ["Te", "1d", 0.5, 0.5, 0.5]], "relaxed_in": "r²SCAN", "starting_structure": "a calculated one from the Alexandria database"}, "values": {"filled_shells": {"Ni 3d": {"electrons_per_atom": 8.9, "centre_eV": -1.9, "lower_mark_eV": -3.6, "upper_mark_eV": -0.7}, "Sn 5s": {"electrons_per_atom": 1.5, "centre_eV": -8.7, "lower_mark_eV": -10.8, "upper_mark_eV": -3.3}, "Sn 5p": {"electrons_per_atom": 2.9, "centre_eV": -4.67, "lower_mark_eV": -7.4, "upper_mark_eV": -2.3}, "Te 5s": {"electrons_per_atom": 1.7, "centre_eV": -13.69, "lower_mark_eV": -14.9, "upper_mark_eV": -6.5}, "Te 5p": {"electrons_per_atom": 4.1, "centre_eV": -6.4, "lower_mark_eV": -8.3, "upper_mark_eV": -3.1}}, "states_at_the_fermi_level_per_eV_per_atom": 0.47, "mean_states_per_eV_per_atom_in_ranges_from_the_fermi_level": {"−1.5 to 0 eV": 2.04, "−0.3 to 0 eV": 0.64, "0 to 0.3 eV": 0.64, "0 to 1.5 eV": 0.45}, "shares_at_the_fermi_level_percent": {"Ni 3d": 81, "Te 5p": 8, "Sn 5p": 6, "the rest": 4}, "states_at_the_fermi_level_per_eV_per_atom_of_its_element": {"Ni 3d": 0.51, "Sn 5s": 0.01, "Sn 5p": 0.14, "Te 5s": 0.029, "Te 5p": 0.62}}, "ground_state": {"method": "r²SCAN", "program": "our DFT code", "energy_above_hull_meV_per_atom": 61, "magnetic_order": "none"}, "notes_on_the_results": {"notes": ["Within 1.5 eV of the Fermi level the density of states, per eV and atom and averaged over about 0.1 eV, is highest (4.13) at −1.30 eV. It stays above half of that from −1.63 to −0.83 eV, which reaches beyond those 1.5 eV. Within 1.5 eV of the Fermi level it is lowest (0.27) at +1.35 eV."]}, "run_times": {"this_property": ["Our DFT code, r²SCAN single point with density of states (16 atoms, 300 k-points, 1,620-point k-mesh for the density of states): 65 s on 16 vCPUs (Intel Xeon)."]}}